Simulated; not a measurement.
{"formula": "Sr2CoFeO6", "space_group": "I4/mmm", "property": "Bader charges", "method": {"name": "r²SCAN+U (U = 2.3 eV on Co and 2.5 eV on Fe), with Bader's analysis of the density", "program": "our DFT code", "known_error": "In our tests on over 100 crystals, our DFT code's and VASP's mean charges of an element differed by 0.01 e in the median, and by about 0.3 e at most, in perchlorates, where our DFT code's match a calculation with all the electrons."}, "notes": ["Sites are numbered by element in the order of the structure's list, and are given only where an element's atoms differ by 0.05 e or more.", "A Bader charge is not an oxidation state: in a salt it's usually smaller, and in an alloy it also counts how the atoms share the space.", "Our own script averages the atoms' charges, and gives any maximum of the density on a bond between two like atoms of a non-metal or metalloid to those atoms.", "Electrons between the atoms, as in an electride, count as an atom's unless the density has a maximum there.", "The remaining notes are on the crystal's structure and ground state.", "r²SCAN+U can choose the wrong magnetic order, or give one to a crystal that really has none."], "caution": "The crystal's structure or ground state is in some doubt; see the notes after the results.", "structure": {"cell": {"a": 5.492, "c": 7.56}, "sites": [["Sr", "4d", 0, 0.5, 0.25], ["Co", "2a", 0, 0, 0], ["Fe", "2b", 0, 0, 0.5], ["O", "4e", 0, 0, 0.2367], ["O", "8h", 0.2592, 0.2592, 0]], "relaxed_in": "r²SCAN+U (U = 2.3 eV on Co and 2.5 eV on Fe)", "starting_structure": "a calculated one from the Alexandria database"}, "values": {"mean_charges_e": {"Sr": 1.64, "Co": 1.75, "Fe": 1.96, "O": -1.16}, "charges_of_unlike_sites_e": {"O1": -1.12, "O2": -1.18}, "mean_basin_volumes_Å3": {"Sr": 15.1, "Co": 7.0, "Fe": 6.6, "O": 11.7}}, "ground_state": {"method": "r²SCAN+U", "program": "our DFT code", "energy_above_hull_meV_per_atom": 32, "magnetic_order": "ferromagnetic"}, "notes_on_the_results": {"notes": ["The remaining notes are on the crystal's structure and ground state.", "The Co and Fe ions lie on a symmetry axis and, by a rough count from the net moment, may have their d level partly filled, and no run started from a Jahn–Teller distortion that alternates from ion to ion. So r²SCAN+U could have missed a gap that needs such a distortion, or an order of the orbitals or charges.", "The crystal comes out as a metal with its U, which suits insulators: a U favours moments, and an order of charges or orbitals that would open a gap can be missed."]}, "run_times": {"this_property": ["Our DFT code, r²SCAN+U single point with Bader charges (10 atoms, 1,024 k-points, spin-polarised): 20 s on 16 vCPUs (AMD EPYC)."]}}